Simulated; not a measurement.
{"material": "amorphous C₆₀H₄₀ at 2.467 g/cm³", "nominal_atomic_percent": {"C": 60.0, "H": 40.0}, "how_its_cells_were_made": "Learned potentials (NEPs) cooled 6 melts of about 140 atoms (starting temperature 4000 K) at 8.8 to 35 K/ps, at the stated density. Of several coolings of each, the amorphous one of lowest energy was annealed by the learned potential PET-MAD. The amorphous ones were 6 from NEP89. VASP, in r²SCAN+rVV10 without spin, then relaxed each glass's atoms at 0 K. Springs hindered gas molecules from forming while it was hot. The density is an input. So fast a quench leaves far more dangling bonds than a real film has, and the composition may really crystallise or unmix.", "cell": "Number 1 of 6. One cell's values scatter about the glass's.", "atoms_in_the_cell": {"C": 84, "H": 56}, "structure": {"method": "A learned potential's quench, last relaxed in r²SCAN+rVV10 by our DFT code.", "cubic_cell_side_angstrom": 8.951, "positions_angstrom": {"C": [[0.65, 4.1, 4.02], [8.32, 0.39, 5.14], [0.52, 3.86, 6.32], [2.68, 1.54, 2.52], [3.3, 8.74, 0.84], [5.16, 1.21, 7.24], [6.5, 3.77, 6.4], [3.77, 6.2, 3.52], [5.71, 8.47, 0.31], [6.78, 8.15, 3.38], [1.75, 3.1, 4.4], [0.35, 5.85, 0.35], [7.35, 0.44, 6.28], [0.24, 1.65, 3.15], [4.69, 0.04, 1.17], [6.18, 1.08, 6.19], [8.93, 7.6, 6.39], [1.03, 6.87, 7.19], [1.19, 4.64, 1.85], [7.15, 8.74, 0.6], [4.27, 4.63, 1.68], [3.8, 3.2, 6.56], [6.51, 0.66, 2.72], [7.21, 5.8, 2.76], [4.01, 0.27, 6.84], [4.14, 1.7, 2.97], [8.18, 8.87, 8.48], [1.34, 5.16, 3.25], [6.49, 7.35, 7.24], [8.24, 7.02, 5.25], [7.18, 2.86, 8.57], [0.03, 7.15, 0.94], [6.05, 3.5, 7.78], [7.81, 8.08, 4.48], [3.99, 7.85, 7.65], [8.68, 4.66, 1.08], [2.77, 5.12, 3.79], [7.45, 2.43, 1.06], [0.73, 3.19, 8.54], [0.32, 5.69, 7.85], [3.59, 6.68, 6.78], [1.42, 2.76, 5.83], [6.56, 3.09, 3.36], [5.46, 4.08, 5.33], [4.28, 6.06, 2.09], [7.53, 4.71, 1.92], [2.18, 6.5, 6.27], [5.39, 7.74, 8.18], [2.74, 1.01, 7.11], [6.71, 1.67, 3.8], [8.86, 0.6, 2.16], [5.07, 0.73, 2.28], [5.59, 4.74, 8.47], [0.11, 4.7, 5.22], [4.37, 4.31, 0.25], [3.01, 3.94, 4.38], [0.98, 4.38, 7.59], [0.68, 8.79, 5.82], [5.68, 1.26, 4.82], [7.14, 7.08, 2.41], [6.29, 4.13, 4.17], [8.18, 1.61, 4.29], [2.2, 8.03, 2.88], [2.31, 0.21, 1.86], [4.2, 3.29, 5.11], [1.68, 1.77, 3.63], [4.79, 2.63, 7.58], [1.54, 8.04, 8.08], [6.91, 5.45, 4.09], [1.45, 0.3, 7.06], [0.98, 0.44, 1.15], [4.25, 2.82, 0.02], [0.52, 8.33, 0.17], [7.48, 0.9, 1.58], [3.4, 7.66, 3.71], [2.95, 8.06, 8.67], [8.08, 5.66, 5.03], [2.56, 2.45, 6.74], [8.44, 3.39, 0.29], [4.36, 1.89, 4.5], [7.52, 7.37, 1.07], [1.73, 5.52, 0.8], [7.09, 3.42, 2.11], [7.73, 8.27, 7.19]], "H": [[5.28, 6.45, 2.04], [3.59, 1.29, 4.96], [5.06, 4.15, 2.22], [0.09, 2.54, 2.56], [1.34, 8.48, 5.04], [6.21, 6.17, 4.51], [7.13, 4.65, 6.39], [6.09, 7.31, 6.23], [5.45, 0.23, 4.61], [5.34, 5.49, 7.75], [4.25, 8.22, 3.35], [7.07, 2.94, 6.05], [3.26, 2.44, 0.22], [8.51, 3.41, 6.59], [0.78, 0.98, 7.53], [0.65, 2.32, 7.93], [3.57, 4.78, 8.67], [3.62, 4.24, 6.82], [2.11, 5.46, 5.98], [2.03, 4.55, 7.51], [2.52, 2.29, 1.76], [4.27, 6.62, 5.93], [4.61, 5.99, 4.17], [1.59, 3.64, 1.87], [7.54, 2.09, 7.91], [3.74, 6.68, 1.41], [2.84, 1.1, 8.18], [1.56, 3.05, 0.27], [2.31, 6.37, 1.08], [1.89, 1.0, 4.35], [8.78, 8.61, 2.68], [7.03, 6.67, 0.41], [3.36, 4.16, 2.03], [5.83, 7.83, 3.81], [5.1, 5.08, 5.57], [4.93, 2.31, 0.69], [0.82, 1.88, 5.81], [8.25, 5.64, 7.49], [6.82, 6.35, 7.46], [8.29, 2.47, 4.91], [3.79, 5.81, 7.39], [0.86, 6.12, 3.4], [4.46, 2.65, 2.54], [2.03, 7.0, 5.32], [8.79, 3.75, 3.42], [0.43, 7.13, 1.93], [5.61, 0.89, 8.15], [6.35, 5.14, 0.18], [8.35, 0.96, 8.32], [2.28, 5.0, 0.08], [1.32, 8.15, 3.49], [4.14, 8.88, 5.83], [1.11, 1.36, 0.6], [3.27, 7.96, 4.74], [2.28, 2.83, 7.69], [2.0, 7.16, 2.3]]}}, "density": {"method": "It's an input.", "g_per_cm3": 2.47}, "pressure": {"method": "The static pressure at that density, in r²SCAN+rVV10 by our DFT code.", "known_error": "It was within 1.5 GPa of VASP's in 19 films. It depends on the quench, and isn't a prediction of a deposited film's stress.", "caution": "Some of these results are doubtful; see the notes after them.", "gpa": 26.2, "notes_on_the_results": {"caution": ["At this density the quenched network is strongly compressed, so the values below aren't those of a film that is free of stress."]}}, "thermal_conductivity": {"method": "Calculated by the harmonic theory of Allen and Feldman, in r²SCAN+rVV10 without spin, by our plane-wave PAW DFT code. That relaxed the cell's atoms again at its volume, to 0.003 eV/Å, and found its force constants by perturbation theory, at 500 eV and the k-point (¼, ¼, ¼). They were interpolated to 4×4×4 wavevectors, with the long-ranged forces of the Born charges. A mode's diffusivity sums its couplings to the others by the heat flux, and we gave that sum's delta function a Gaussian's standard deviation of 2.8 meV, which is four spacings of the lower half of the modes. The modes have Bose–Einstein statistics, and the structure is frozen at every temperature. Anharmonicity, the long free paths of sound waves, any electrons' heat and a film's interfaces are left out.", "known_error": "It failed its check, and can read far too low. For 17 films of silicon nitride, silicon and carbon at room temperature, it gave a median 0.7 of the measured value, and 0.4 to 1.0 for eight in ten. It told them apart no better than one constant does. Hydrogenated silicon came out at a third of the measured value, and a bulk diamond-like carbon at under a tenth. Three carbon films read 0.8 to 1.5 at room temperature, and 0.4 to 0.9 at 100 K.", "cautions": ["Some of these results are doubtful; see the notes after them."], "at_300_k_w_per_m_k": 1.58, "along_x_y_and_z_at_300_k_w_per_m_k": [1.8, 1.33, 1.61], "by_temperature_w_per_m_k": {"100 K": 0.414, "150 K": 0.745, "200 K": 1.06, "250 K": 1.34, "300 K": 1.58, "400 K": 1.96, "500 K": 2.23, "600 K": 2.42}, "notes_on_the_results": {"cautions": ["In this cell, halving or doubling the Gaussian changes the value at 300 K by 11%.", "In this cell, halving or doubling the Gaussian changes the value at 100 K by 33%."]}}, "dielectric_response": {"method": "Perturbation theory in r²SCAN+rVV10 by our DFT code, on a shifted 2×2×2 mesh, with the ions' part from the harmonic modes at Γ. One soft mode can dominate that part in a cell.", "known_error": "These weren't checked against measurements, and defect levels in a quenched cell's gap can inflate them. In 16 cells the electronic constant was a median 7% above that of a method in VASP, and the static one 11%.", "electronic_dielectric_constant": 5.4, "static_dielectric_constant": 5.59, "mean_born_charges_e": {"C": -0.02, "H": 0.02}}, "run_times": ["r²SCAN+rVV10 relaxation, perturbation theory with a field and Allen–Feldman sums in our DFT code (140 atoms): 501 s on 16 vCPUs (AMD EPYC)."]}